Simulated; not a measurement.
{"formula": "NpPu4O10", "space_group": "I4/m", "property": "relaxed structure and formation energy", "method": {"name": "r²SCAN", "program": "dft", "known_error": "On compounds of Pa to Cm in our tests, with or without rVV10, it missed over 50 measured formation enthalpies by 0.07 to 0.08 eV per atom and 147 volumes by 2.2% on average."}, "notes": ["A learned potential took the relaxation's first steps, and DFT finished it. No distortion of lower symmetry was looked for, except any that an order of spins or orbitals brings, so the crystal may be unstable against one.", "The values with spin–orbit coupling rest on a further run, with no atom moved and the spins started along c. All the others leave it out. With Pa to Cm we haven't tested the coupling's effect on the formation energy against measurement, and it can differ much between functionals and between programs.", "The hull is built from a list of measured and predicted phases of these elements, in the same method. Most of those were relaxed by a learned potential and then loosely by DFT, which in a few left the potential's cell as it was.", "In our tests the cohesive energies of Th to Cm missed by up to 1 eV per atom.", "The density takes Pu's mass number as 244.", "A label such as O1 counts that element's sites, in the structure's order.", "Our list of phases has no other structure of this formula, so none was compared.", "A partly filled 5f shell has several states in r²SCAN, and a calculation can end in one that is up to 0.1 eV per atom above the lowest, with another gap and another ranking of the magnetic orders.", "The moments on neptunium and plutonium are the spins alone, without the orbital moment, which opposes the spin and is usually as large or larger. The real moments on neptunium and plutonium, and their order, may be quite different, or they may vanish.", "Neptunium and plutonium have no stable isotopes, so this crystal is radioactive.", "r²SCAN can choose the wrong magnetic order, or give one to a crystal that really has none."], "caution": "Some of these results are doubtful; see the notes after them.", "structure": {"cell": {"a": 8.546, "c": 5.403}, "sites": [["Np", "2a", 0, 0, 0], ["Pu", "8h", 0.1991, 0.4005, 0], ["O", "4d", 0, 0.5, 0.25], ["O", "16i", 0.0992, 0.2005, 0.2489]], "relaxed_in": "r²SCAN", "before_relaxation": {"source": "a guess, made by putting other elements into another crystal's structure, and relaxing or resizing it with learned potentials", "space_group": "I4/m", "cell": {"a": 8.519, "c": 5.387}, "sites": [["Np", "2a", 0, 0, 0], ["Pu", "8h", 0.1997, 0.4002, 0], ["O", "4d", 0, 0.5, 0.25], ["O", "16i", 0.1003, 0.2006, 0.2506]]}}, "values": {"formation_energy_eV_per_atom": -3.608, "energy_above_hull_meV_per_atom": 0, "cohesive_energy_eV_per_atom": 6.66, "band_gap_eV": 0.54, "density_g_per_cm3": 11.56, "volume_Å3_per_atom": 13.15, "magnetic_order": "ferromagnetic", "kind_of_order_is_decided_in_this_method": false, "net_moment_μB_per_formula_unit": 19.0, "formation_energy_with_spin_orbit_eV_per_atom": -3.636, "band_gap_with_spin_orbit_eV": 0.5, "dimensions_of_bonding": 3, "is_polar": false, "nearest_neighbours_Å": {"Pu–O": 2.33, "Np–O": 2.34}, "neighbours": {"Np": "8 O at 2.34 Å [NpO₈ cube]", "Pu": "8 O (2 at 2.33, 4 at 2.34 and 2 at 2.36 Å) [PuO₈ cube]", "O1": "4 Pu at 2.33 Å", "O2": "3 Pu (2 at 2.34 and 1 at 2.36 Å) and 1 Np at 2.34 Å"}, "shortest_distances_of_other_pairs_Å": {"Pu–Pu": 3.8, "Np–Pu": 3.82}, "lowest_mixture_of_other_formulas": [{"formula": "PuO2", "space_group": "Fm-3m", "share_of_atoms": 0.5, "formation_energy_eV_per_atom": -3.581, "structure_is_from": "the Materials Project"}, {"formula": "Np2Pu3O10", "space_group": "C2/m", "share_of_atoms": 0.5, "formation_energy_eV_per_atom": -3.623, "structure_is_by_analogy": true}], "energy_above_that_mixture_meV_per_atom": -6}, "notes_on_the_results": {"notes": ["Opposed spins lay about as low or lower in the rougher runs, and that order may not have been relaxed in the structure by which parallel spins then gained, so the kind of order isn't decided.", "Through its 8 O, Np shares edges with 12 Pu. Through its 8 O, Pu shares edges with 3 Np and 9 Pu.", "The formation energy is relative to α-Np, distorted δ-Pu (not its usual form, antiferromagnetic in r²SCAN, unlike the real metal) and O₂ molecules.", "The relaxed crystal is itself among the listed phases, one built by analogy with a form of UPu₄O₁₀.", "A distortion to a lower symmetry shifts atoms by up to 0.03 Å, which is averaged out in the structure that is given. Before that averaging, Pu has 8 O at 2.32 to 2.39 Å.", "Whether the band gap is direct is left open, since the calculated cell, of 60 atoms, is nearly 4 copies of a smaller one, whose bands it folds together. r²SCAN puts the filled 5f levels of neptunium and plutonium too high and the empty ones too low, so the real gap may be much wider than r²SCAN's, as it was by 1.5 to 2 eV in our tests of three dioxides.", "Spin–orbit coupling changes the gap by at most a third, and on average narrows the direct gaps by under a third of the least one, so the bands are taken not to be inverted by it. Its band edges weren't searched for again with spin–orbit coupling, so its gap with that may be too wide."]}, "run_times": {"relaxation_and_ground_state": ["The learned potential PET-OMat, first guess at the structure, which DFT may not use (15 atoms): 11 s on 4 vCPUs (AMD EPYC).", "r²SCAN single point, 6 runs (15 atoms, spin-polarised): from 33 s to 85 s (both of those: 81 k-points, light settings) on 4 vCPUs, summing to 6.0 min.", "r²SCAN single point, 17 runs (spin-polarised): from 20 s (30 atoms, 40 k-points, light settings) to 13 min (60 atoms, 3×3×3 k-mesh, light settings) on 16 vCPUs, summing to 72 min.", "r²SCAN relaxation, 5 runs (spin-polarised): from 63 s (15 atoms, 96 k-points, 8 steps) to 11 min (60 atoms, 36 k-points, 9 steps) on 16 vCPUs (AMD EPYC), summing to 27 min.", "r²SCAN single point with band energies, 2 runs (60 atoms, 54 k-points, spin-polarised): 16 min (bands at 13 k-points) and 23 min (bands at 50 k-points) on 32 vCPUs (Intel Xeon).", "r²SCAN single point with band energies (60 atoms, 3×3×3 k-mesh, bands at 18 k-points, spin-polarised): 11 min on 16 vCPUs (AMD EPYC).", "r²SCAN+SOC single point with band energies (60 atoms, 3×3×3 k-mesh, bands at 18 k-points): 48 min on 16 vCPUs (AMD EPYC).", "Together these used 64 vCPU-hours."]}}